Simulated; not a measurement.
{"formula": "Sr2CoN", "space_group": "P4/mmm", "property": "plasma frequency and Fermi velocity", "method": {"name": "r²SCAN+rVV10", "program": "The DFT code and BoltzTraP2 26.3.1", "known_error": "In our tests on 28 metals, its plasma frequencies missed the measured ones by 13% in the median and were mostly too high, most of all in the magnets Fe and FeSn, at 1.7 and 2.6 times the measured."}, "notes": ["BoltzTraP2 interpolated the bands from 215 irreducible k-points. The sums over the Fermi surface are at 300 K, without spin–orbit coupling, averaged over magnetic domains. The plasma frequency is Drude's, unscreened. All electrons are taken to have one mean free path λ, which isn't calculated. Correlations that make electrons heavier are left out.", "These are the figures of the magnetic order that is given, and can change much with that order.", "The remaining notes are on the crystal's structure and ground state.", "Without a U, r²SCAN+rVV10 may turn an insulating nitride with moments into a metal: in our tests HSE06 opened a gap of over 0.3 eV in 12 of 40 such metals.", "r²SCAN+rVV10 can give a metal moments that are too large, or that the real one lacks, and can choose the wrong order.", "r²SCAN puts the magnetic metals Cr, Fe and Co too low in energy beside many of their compounds, so this crystal's energy above the hull may be too high."], "values": {"plasma_frequency_eV": 1.72, "rms_fermi_velocity_1e5_m_per_s": 2.35, "resistivity_times_mean_free_path_1e-16_ohm_m2": 41.1, "lowest_plasma_frequency_eV": 1.6, "highest_plasma_frequency_eV": 1.78, "resistivity_times_mean_free_path_along_best_axis_1e-16_ohm_m2": 38.1, "resistivity_times_mean_free_path_along_worst_axis_1e-16_ohm_m2": 48.7}, "structure": {"cell": {"a": 5.308, "c": 3.552}, "sites": [["Sr", "2e", 0, 0.5, 0.5], ["Co", "1a", 0, 0, 0], ["N", "1b", 0, 0, 0.5]], "relaxed_in": "r²SCAN+rVV10", "starting_structure": "a calculated one from the Alexandria database"}, "ground_state": {"method": "r²SCAN+rVV10", "program": "dft", "energy_above_hull_meV_per_atom": 103, "magnetic_order": "antiferromagnetic"}, "notes_on_the_results": {"notes": ["The plasma frequency is 1.78 eV in the ab plane and 1.60 along c, with a root mean square of 1.72. On their own k-mesh, these sums have 0.51 states per eV and atom at the Fermi level.", "The resistivity times λ is 38.1 × 10⁻¹⁶ Ω m² in the ab plane and 48.7 along c, with a harmonic mean of 41.1."]}, "run_times": {"this_property": ["r²SCAN+rVV10 single point with band energies, 3 runs (8 atoms, 1,440 k-points, spin-polarised): from 27 s (bands at 72 k-points) to 44 s (bands at 320 k-points) on 16 vCPUs (AMD EPYC), summing to 1.8 min.", "BoltzTraP2, band interpolation and Boltzmann transport, 2 runs (8 atoms): 4 s (10 bands, 72 irreducible k-points) and 4 s (8 bands, 215 irreducible k-points) on 4 vCPUs (AMD EPYC).", "Together these used 29 vCPU-minutes."]}}